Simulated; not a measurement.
{"step": "H2* → 2 H*", "covered_by": "H*, 20 in the cell, or 12.7 a nm²", "face": "IrSi(011)", "about": "Part of a network of reactions for the thermal atomic layer deposition of IrSi on itself. The slab was cut from the crystal at rev-vdW-DF2's lattice (a = 5.556, b = 3.295, c = 6.265 Å), and is 7.4 Å thick, with its lowest 50% of atoms held and Si outermost. In rev-vdW-DF2 it had the lowest surface energy, by only 1 to 3%, of 38 endings of 9 low-index faces that aren't polar, each in its smallest cell, at chemical potentials midway between those of the film's equilibria with its two neighbouring solids. In rev-vdW-DF2's tests of this slab with Cl, CO and an adatom, a finer k-mesh than the energies' moved an energy of adsorption by up to 0.03 eV (1.6%), and more held layers by 0.07 eV (4.1%), where the percentages are of those energies' mean size.", "method": "Plane-wave PAW DFT in our DFT code. rev-vdW-DF2 made the structures and vibrations, from starts that learned potentials proposed, and r²SCAN+rVV10, optB88-vdW and RPBE are single points on those structures. optB88-vdW is close kin to rev-vdW-DF2, so their agreement shows little. RPBE has no dispersion, so it binds large fragments too weakly, to the slab and to each other. A star marks what is adsorbed. Energies are electronic, with no zero-point energy unless they say so. PET-MAD ran with D3 dispersion. The slab is Ir48Si48, with its lowest 48 atoms held, in a cell of 1.57 nm² by 22.5 Å, with a dipole correction. Its k-mesh is 2×2 shifted for structures and 2×2 shifted for energies, which are extrapolated from a Gaussian smearing of 0.2 eV. Each energy had a search for lower electronic states. rev-vdW-DF2's also tested for a magnet, and the other methods have spin only where it found one. In a bond or a structure the slab's atoms are marked (s) and the layer's (l), and z is from the slab's highest atom under the layer alone. Atoms count as bonded within 1.22 times the sum of their covalent radii plus 0.1 Å, and hollows of different stacking aren't told apart. Wavenumbers are with the slab held still, so by the reduced mass the stretch of a bond to one of its atoms is too low, by up to about half where that atom is much the lighter. The layer is held still too, so the stretch of a heavy atom's bond to one of its light atoms can be several times too low. The layer's copies are spectators, and whatever the equation names is added to them. Every structure has that same count, which stay whole on the slab but are arranged anew, and its energy is taken against the layer alone, as its own search arranged it, which needn't be the lowest way. What is added can squeeze the spectators into the rest of a small cell, which can cost more than on a wide face at this coverage. Only a metal atom that is added, bare or in a complex, may bond to spectators, and not if one of its ligands is their like. Any other bond to one counts as another species, and so as another step. Whether such a layer would form, or last at a process's temperature, isn't tested here. Each reactant and product is at its lowest found, in a cell of its own with the whole layer. But H2* was sought by landing the free molecule, so a lower form may lie behind a barrier. A path may pass through such a form, and the values still count from the given one.", "the_layer_alone_in_rev-vdW-DF2": {"copies_by_their_bonds": {"H to 1 Ir": 12, "H to 1 Si": 8}}, "search": "The learned potential PET-MAD began 18 scans and 40 guesses with the bonds half made, tried tops in 64 further arrangements of the spectators, and refined the lowest. A further search put DFT's top on the clean face among the spectators. DFT tried only the lowest few paths, and a lower one may exist. Moves between sites, of the spectators too, are taken to be faster than the step.", "known_errors": ["Against 15 barriers of small molecules on Ru, Rh, Ir and NiAl, derived from measurements (three are those of functionals that match molecular beams, one of them RPBE), the mean absolute error was 0.41 eV (46% of the mean size) in rev-vdW-DF2, 0.50 (55%) in r²SCAN+rVV10, 0.35 (39%) in optB88-vdW and 0.16 (18%) in RPBE. On average rev-vdW-DF2 put the 7 from the gas 0.56 eV (77%) too low, the 5 splittings on the surface 0.29 eV (31%) too low and the 3 recombinations 0.28 eV (22%) too high. In rev-vdW-DF2, 29 differences between them of over 0.2 eV (0.87 on average) were 58% off, and 86% had the right sign. So rev-vdW-DF2 missed our pass mark (0.2 eV and 25%, with differences under 50% off and 85% right in sign). RPBE met it. Trends between faces are barely tested. No measured case had a halogen, a precursor or a large ligand, or was on Mo or a silicide.", "That check is of clean faces. Among spectators only two values were checked, water's binding among O on Ru and CO's barrier to burning among O on Rh (with 0.44 of a layer, against the measured 0.5), and the mean absolute error was 0.18 eV (20% of the mean size) in rev-vdW-DF2, 0.33 (37%) in r²SCAN+rVV10, 0.18 (21%) in optB88-vdW and 0.27 (30%) in RPBE. These are too few for a pass.", "A lower arrangement may exist. A fragment that is no step's reactant has seldom had such a start.", "Of 161 random states and tops on covered faces, a search twice as long from another seed found one lower by over 0.1 eV for 29 (18%), by 1.12 eV at most, and only a higher one for 25. It found one for 1 of the 2 that had none.", "In 14 random cases with no spin in the narrower cells, VASP's r²SCAN+rVV10 gave the saddles' heights over their two ends within 0.008 eV of this program's on average (1.0% of their mean size), and 0.04 eV at worst."], "outcome": "The top is a saddle that was converged on DFT's forces, with a negative curvature along its mode. DFT relaxations from its two sides gave the structures before and after it. Those could stop at 0.05 eV/Å, so either may be a shelf and no true minimum. It's the highest point of a path of several stages, not all of which DFT followed. The reactants are still whole on both sides of this saddle, so it only changes how they're bound. A further search went on from there towards the products, and its top lies 0.02 eV lower in rev-vdW-DF2.", "top_above_the_reactants_eV": {"covered": {"rev-vdW-DF2": 0.16, "r²SCAN+rVV10": 0.1, "optB88-vdW": 0.19, "RPBE": 0.3, "range": "0.20 eV, 107% of their mean size (0.09 eV without RPBE)"}, "clean": {"rev-vdW-DF2": 0.42, "r²SCAN+rVV10": 0.4, "optB88-vdW": 0.43, "RPBE": 0.53}}, "top_above_the_free_molecule_eV": {"covered": {"rev-vdW-DF2": 0.1, "r²SCAN+rVV10": 0.03, "optB88-vdW": 0.11, "RPBE": 0.33, "range": "0.30 eV, 211% of their mean size (0.08 eV without RPBE)", "signs": "too near zero to tell"}, "clean": {"rev-vdW-DF2": 0.36, "r²SCAN+rVV10": 0.33, "optB88-vdW": 0.36, "RPBE": 0.55}}, "top_above_the_products_eV": {"covered": {"rev-vdW-DF2": 0.62, "r²SCAN+rVV10": 0.75, "optB88-vdW": 0.48, "RPBE": 0.56, "range": "0.27 eV, 45% of their mean size (0.27 eV without RPBE)"}, "clean": {"rev-vdW-DF2": 1.09, "r²SCAN+rVV10": 1.39, "optB88-vdW": 0.93, "RPBE": 1.01}}, "reaction_energy_eV": {"covered": {"rev-vdW-DF2": -0.46, "r²SCAN+rVV10": -0.65, "optB88-vdW": -0.29, "RPBE": -0.26, "range": "0.39 eV, 94% of their mean size (0.36 eV without RPBE)", "signs": "agree"}, "clean": {"rev-vdW-DF2": -0.66, "r²SCAN+rVV10": -0.99, "optB88-vdW": -0.51, "RPBE": -0.48}}, "rise_of_the_top_from_the_clean_face_eV": {"rev-vdW-DF2": -0.27, "r²SCAN+rVV10": -0.3, "optB88-vdW": -0.25, "RPBE": -0.22, "range": "0.08 eV, 31% of their mean size (0.05 eV without RPBE)", "signs": "agree"}, "rates": {"about": "By transition-state theory, at kT/h over the highest in free energy of the top and the two sides, with no tunnelling, diffusion or count of equivalent paths. Where two fragments meet, a constant is per site, and is to be multiplied by both coverages. The adsorbate's atoms vibrate harmonically on a rigid slab, with imaginary modes and those under 50 cm⁻¹ raised to that, which understates the entropy of what is loosely bound. They leave out the layer's own vibrations and the entropy of its arrangements.", "°C": [200, 300, 400], "forward": {"rev-vdW-DF2_zero_point_change_to_the_top_eV": 0.02, "rev-vdW-DF2_prefactor_over_the_top_at_300_°C_per_s": "1.9e+11", "log10_rate_constant_per_s": {"rev-vdW-DF2": [9.3, 9.6, 9.8], "r²SCAN+rVV10": [10.0, 10.2, 10.3], "optB88-vdW": [9.0, 9.4, 9.6], "RPBE": [7.9, 8.4, 8.8], "range": [2.1, 1.8, 1.5], "range_without_RPBE": [1.0, 0.8, 0.7]}}, "backward": {"rev-vdW-DF2_zero_point_change_to_the_top_eV": -0.08, "rev-vdW-DF2_prefactor_over_the_top_at_300_°C_per_s": "1.1e+14", "log10_rate_constant_per_s": {"rev-vdW-DF2": [8.1, 9.3, 10.1], "r²SCAN+rVV10": [6.7, 8.1, 9.1], "optB88-vdW": [9.6, 10.5, 11.2], "RPBE": [8.8, 9.8, 10.6], "range": [2.9, 2.4, 2.1], "range_without_RPBE": [2.9, 2.4, 2.1]}}, "from_the_gas": {"about": "Of an ideal gas that is trapped at every collision, and then either leaves or takes this step, on 15 sites a nm². It assumes a free way to where the path begins, which may be a ready hole in the layer, so the real chance may be orders of magnitude lower.", "collisions_per_site_and_s_at_10_Pa": [57000.0, 52000.0, 48000.0], "log10_chance_per_collision_if_the_way_in_is_free": {"rev-vdW-DF2": [-2.1, -1.8, -1.5], "r²SCAN+rVV10": [-1.5, -1.3, -1.1], "optB88-vdW": [-2.2, -1.9, -1.6], "RPBE": [-4.6, -3.8, -3.3], "range": [3.1, 2.5, 2.2], "range_without_RPBE": [0.7, 0.6, 0.5]}}}, "in_rev-vdW-DF2": {"apart": {"H2*": "it lies clear of the slab", "H*": "H to 1 Ir"}, "along_the_path": {"before": {"eV_against_the_top_on_the_structures_mesh": -0.14, "parting_H1–H2_Å": 0.75, "bonded": "it lies clear of the slab"}, "top": {"eV_against_the_top_on_the_structures_mesh": 0.0, "parting_H1–H2_Å": 0.77, "bonded": "no bond to the slab"}, "after": {"eV_against_the_top_on_the_structures_mesh": -0.08, "parting_H1–H2_Å": 0.87, "bonded": "H to 1 Ir (×2)"}}, "at_the_top": {"bonds_to_the_slab_Å": "none, and the nearest contact is 2.23 Å", "own_bonds_Å": {"H1–H2": 0.77}, "bader_charge_e": 0.02, "bader_charges_e": {"H1": 0.01, "H2": 0.01}, "work_function_eV": {"the_layer_alone": 5.0, "with_it": 4.92}, "wavenumbers_cm-1": "271i 58 338 396 489 3906", "to_the_nearest_spectators_Å": ["H1–H(l) 2.05", "H2–H(l) 2.37", "H2–H(l) 2.54"], "structure_Å": "H1 0.00 0.00 1.20; H2 0.35 -0.66 1.41; H(l) -1.01 1.65 0.54; H(l) 1.60 -2.67 1.47; H(l) -1.00 -2.61 0.49"}}, "notes": ["On the clean face, the saddle's mode hardly changes the reacting H–H distance, so it's mainly another motion, such as a turn, a slide or an approach to the slab."], "run_times": ["a search for a fragment's layers with the learned potential PET-MAD (133 atoms): 2,887 s on 16 vCPUs (AMD EPYC).", "anneals by molecular dynamics, and relaxations with a learned potential, and not DFT (116 atoms): 111 s on one shared H100.", "relaxations with a learned potential, and not DFT (116 atoms): 1 s on one shared H100.", "rev-vdW-DF2 relaxation of a slab in our DFT code, 4 runs (116 atoms): 100 to 130 s each on 16 vCPUs (AMD EPYC).", "rev-vdW-DF2 single point on a slab in our DFT code, with a search for lower electronic states, 3 runs (116 to 118 atoms): 41 to 340 s each on 16 vCPUs (AMD EPYC, Intel Xeon).", "a search for a fragment's poses with the learned potential PET-MAD (98 atoms): 167 s on 16 vCPUs (AMD EPYC).", "a search for a step's saddles with the learned potential PET-MAD, 4 runs (98 to 118 atoms): 999 to 3,557 s each on 16 vCPUs (AMD EPYC, Intel Xeon).", "a search for a fragment's poses among spectators with the learned potential PET-MAD (118 atoms): 306 s on 16 vCPUs (Intel Xeon).", "rev-vdW-DF2 search for a saddle and its ends in our DFT code, with the learned potential PET-MAD choosing the steps, 4 runs (118 atoms): 609 to 1,440 s each on 16 vCPUs (AMD EPYC, Intel Xeon).", "r²SCAN+rVV10 single point on a slab in our DFT code, with a search for lower electronic states, 2 runs (116 to 118 atoms): 174 to 176 s each on 16 vCPUs (AMD EPYC, Intel Xeon).", "optB88-vdW single point on a slab in our DFT code, with a search for lower electronic states, 2 runs (116 to 118 atoms): 59 to 61 s each on 16 vCPUs (AMD EPYC, Intel Xeon).", "RPBE single point on a slab in our DFT code, with a search for lower electronic states, 2 runs (116 to 118 atoms): 36 to 50 s each on 16 vCPUs (AMD EPYC, Intel Xeon).", "rev-vdW-DF2 force constants of an adsorbate by finite differences in our DFT code (118 atoms): 250 s on 16 vCPUs (Intel Xeon)."]}